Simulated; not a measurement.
{"formula": "GaI2", "space_group": "R3c", "property": "electric field gradients and quadrupole couplings", "method": {"name": "r²SCAN+rVV10", "program": "dft", "known_error": "In our tests on 74 crystals, 83 quadrupole couplings of various elements lay typically 10% from the measured ones, and within 25% four times in five, though small ones can be far off."}, "notes": ["The gradients are for atoms at rest. Vzz is the tensor's principal value of largest size. A coupling is the size of eQVzz/h, for the isotope's tabulated quadrupole moment Q (Stone, IAEA, INDC(NDS)-0833, 2021). A site's number counts its element's sites in the structure's order.", "Spin–orbit coupling is left out, which can move the gradients at and beside I. In our tests it moved some heavy elements' by next to nothing, and Bi's in Bi₂Se₃ by over half.", "The remaining notes are on the crystal's structure and ground state.", "A real form can lie above another if it is made at high pressure or temperature. DFT can also misrank two forms, as r²SCAN puts rutile above anatase, and hcp Co above bcc.", "The gap of a halide in r²SCAN+rVV10 is typically 25 to 35% too narrow, by our tests."], "structure": {"cell": {"a": 25.233, "c": 7.542}, "sites": [["Ga", "18b", -0.0016, 0.1936, 0], ["Ga", "18b", 0.0125, 0.1626, 0.4968], ["I", "18b", -0.0037, 0.0943, 0.8958], ["I", "18b", 0.0774, 0.4053, 0.4047], ["I", "18b", 0.0784, 0.5098, 0.8441], ["I", "18b", 0.1674, 0.4117, 0.8826]], "relaxed_in": "r²SCAN+rVV10", "starting_structure": "a measured one from the Crystallography Open Database"}, "values": {"sites": {"Ga1": {"Vzz_1e21_V_per_m2": 1.89, "asymmetry": 0.71, "isotope": "69Ga", "quadrupole_coupling_size_MHz": 7.83, "highest_NQR_line_MHz": 4.23}, "Ga2": {"Vzz_1e21_V_per_m2": 1.28, "asymmetry": 0.61, "isotope": "69Ga", "quadrupole_coupling_size_MHz": 5.28, "highest_NQR_line_MHz": 2.8}, "I1": {"Vzz_1e21_V_per_m2": 48.2, "asymmetry": 0.06, "Vzz_axis": "towards a neighbouring Ga", "isotope": "127I", "quadrupole_coupling_size_MHz": 801, "highest_NQR_line_MHz": 240}, "I2": {"Vzz_1e21_V_per_m2": 57.3, "asymmetry": 0.48, "Vzz_axis": "towards a neighbouring Ga", "isotope": "127I", "quadrupole_coupling_size_MHz": 953, "highest_NQR_line_MHz": 275}, "I3": {"Vzz_1e21_V_per_m2": 48.7, "asymmetry": 0.12, "Vzz_axis": "towards a neighbouring Ga", "isotope": "127I", "quadrupole_coupling_size_MHz": 810, "highest_NQR_line_MHz": 242}, "I4": {"Vzz_1e21_V_per_m2": 56.8, "asymmetry": 0.27, "Vzz_axis": "towards a neighbouring Ga", "isotope": "127I", "quadrupole_coupling_size_MHz": 945, "highest_NQR_line_MHz": 279}}}, "ground_state": {"method": "r²SCAN+rVV10", "program": "dft", "energy_above_hull_meV_per_atom": 14, "magnetic_order": "none"}, "notes_on_the_results": {"notes": ["By Löwdin's projections, I2's p orbital along the axis of Vzz holds 1.46 electrons, and the two across it 1.84 each on average; I3's p orbital along the axis of Vzz holds 1.49 electrons, and the two across it 1.82 each on average; I4's p orbital along the axis of Vzz holds 1.46 electrons, and the two across it 1.85 each on average. These counts move charge from anions to cations, so they compare only between sites with like neighbours, and to about 0.03 electron. In our tests such counts followed large changes of a gradient, but not always those of about 10%.", "The remaining notes are on the crystal's structure and ground state.", "The crystal lies 14 meV per atom above another structure of this formula, one built by analogy with a form of GaIBr, in space group C2/m."]}, "run_times": {"this_property": ["r²SCAN+rVV10 single point with electric field gradients (36 atoms, 45 k-points): 50 s on 16 vCPUs (AMD EPYC).", "r²SCAN+rVV10 single point (36 atoms, 45 k-points): 69 s on 16 vCPUs (AMD EPYC).", "Together these used 32 vCPU-minutes."]}}